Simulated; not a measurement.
{"defect": "a dangling bond on Si, backed by one Ge, one O and one Si", "passivant": "OH", "place": "0.7 Å into the Si₀.₅Ge₀.₅ from interface 2, strained Si₀.₅Ge₀.₅(001) under SiO₂", "stack": "SiO₂ on strained Si₀.₅Ge₀.₅(001)", "series": ["one dangling bond's passivants (at H111, a dangling bond on Si, backed by one Ge, one O and one Si) in a stack of SiO₂ on strained Si₀.₅Ge₀.₅(001), by the passivant", "OH on the dangling bonds in a stack of SiO₂ on strained Si₀.₅Ge₀.₅(001)", "OH, at the dangling bond that H111 leaves in a stack of SiO₂ on Si(001) (model 3), and in stacks of the same bonding, by the channel's share of Ge"], "model": "The clean cell has 208 atoms and is 10.9 × 10.9 Å in the plane. It repeats 18 Å of Si₀.₅Ge₀.₅ and 12 Å of amorphous SiO₂, with no vacuum. In the plane the Si₀.₅Ge₀.₅ has r²SCAN's lattice constant of Si (a = 5.444 Å). The alloy is ordered, but its atoms that bond to the film's anions are all Si, and so are those that bear H. Its band edges are those of a 16-atom cell, which in r²SCAN lay within 0.06 eV (about 10% of the gap) of the mean of six random 64-atom ones. The film is one small, fully bonded network of about 2.2 g/cm³, which stands in for the glass. The channel's atoms with one, two and three bonds to O number 2, 5 and 2 at interface 1, and 2, 5 and 0 at interface 2. The cell has the bonds of a model of SiO₂ on Si(001). That is one of 48 networks that were annealed by switching bonds under a model of springs, with six H atoms on chosen sorts of site. The learned potential PET-MAD relaxed the lowest, and r²SCAN chose among eight for a low energy, a clean gap, a small field in the channel and a usual density. The cell was aged until 47 anneals and pushes with PET-MAD proposed nothing that r²SCAN put 0.01 eV lower. r²SCAN then relaxed its atoms and its period. A real interface has many local structures, and this is only one. The disorder of so small a cell leaves a built-in field of about 0.5 V/nm in the film, in HSE06, which shifts its levels with depth.", "method": "Plane-wave PAW DFT in our DFT code, with waves that fade out about a cutoff of 510 eV and end at 561, the one k-point (¼, ¼, ¼) and 0.01 eV of Gaussian smearing. The meta-GGA r²SCAN and the screened hybrid HSE06 each relaxed all the atoms, at a fixed lattice. The learned potential PET-MAD, which knows no charge, relaxed 11 starts of the bare defect and 50 with the passivant, and proposed their forms. Rough neutral single points, and then the relaxed states' orbitals, suggested which charges could be stable with the Fermi level between about -1.6 and 2.5 eV on HSE06's scale below. No charge past ±4 was tried, nor past ±2 in a cell that differs from the clean one only by an O atom or an added H. r²SCAN relaxed the likeliest forms, and any that were built by rule, with the charge +1, 0 or −1 when bare and 0 with the passivant. In each charge that the passivated one held, it also relaxed any new form among the lowest two that another learned potential found from those forms and 32 or more distortions. For the passivated defect that search had two rounds, whose starts and forms are counted together, repeats included. The second had more and other distortions, and handed up to twice as many forms to r²SCAN. HSE06 relaxed the lowest of them, and further starts. Each charge's lowest state was then solved again with a free spin and a search for lower electronic states. A charge counts only if it stays at the defect, and its periodic images are removed by this study's own solution of Komsa and Pasquarello's model for layered dielectrics. The single points are only of the charges that HSE06 holds. So small a cell can't show a shallow level. A layer's band edges are calculated apart, in the same functional on a k-mesh, and lined up by the potential at its inner atoms. They are the bulk material's, and lack a thin layer's confinement, though a monolayer's are those of the lone sheet. A crystal's have r²SCAN's shift from spin–orbit coupling, which nothing else has, and a glass's lie in the tails of its bands. No energy has vibrations or temperature.", "known_errors": "Against 10 measured activation energies of H₂'s reaction with dangling bonds and of the H's loss, with zero-point terms, HSE06 was 0.35 eV off on average (16% of their size). That missed our marks, but beat predicting no change between like cases. The others' mean misses were: HISS 0.36 eV (17%), r²SCAN 0.39 eV (18%). At the Si and Ge of a channel, its barriers counted from H₂ in the gas were on average 0.33 eV too low (21%), and its energies to free an H atom 0.48 eV too high (18%). Some of the measured barriers count from H₂ dissolved in the oxide, which could move that first error by 0.1 eV (6%) either way. Those are all in Si, SiGe, SiC or SiO₂, and no other material's, passivant's or step's energy was checked. r²SCAN's anharmonic X–H stretches were on average 2.6% from 12 measured ones, some of them on free surfaces. That failed our check, as it did no better between like cases than predicting no change. Against 10 measured levels of dangling bonds at Si and SiC under SiO₂, HSE06 was 0.58 eV off on average (28% of the gap). That failed our check, as it did no better between like cases than predicting no change. On Si its +1/0 levels were on average 0.31 eV too low (28%), and its 0/−1 levels 0.13 eV too high (12%). On SiC those of a C adatom over a second-layer C, which may not be the measured centre, were 2.01 eV too high (62%). Against 46 measured levels of main-group defects in bulk crystals, placed in the middle of such stacks' channels, HSE06 gave a value for 43, and was 0.13 eV off on average (7% of the gap). That missed our marks, but beat predicting no change between like cases. Against 24 measured levels of transition metals placed likewise, HSE06 was 0.18 eV off on average (13% of the gap). That passed our check. Against 9 measured levels in insulators, which are less surely assigned, HSE06 gave a value for 7, and was 0.54 eV off on average (8% of the insulator's calculated gap), mostly too low. That missed our marks, but beat predicting no change between like cases. Against 36 measured valence offsets at insulators, HSE06 was 0.73 eV off on average (36% of their size), mostly too low. That missed our marks, but beat predicting no change between like cases. HSE06's isotropic hyperfine couplings were a median of 22% from 9 measured ones. That missed our marks, but beat predicting no change between like cases. This stack's HSE06 barrier for electrons from Si₀.₅Ge₀.₅ into amorphous SiO₂, as a mean over its interfaces, is 0.70 eV (23%) under one laboratory's measurement. A 4×4 k-mesh moved r²SCAN's formation energies of seven defects by up to 0.03 eV (about 1%) in a stack on Si that is 12 Å wide, and a Si vacancy's by 0.18 eV (about 5%) in one of 11 Å. The search for forms had one round unless the method says two, and it can miss a lower one, above all in a glass. After one round, a harder search put some charge over 0.1 eV lower in r²SCAN in 18 of 70 random defects, by 0.55 eV on average (19% of those formation energies) and up to 1.3. After two, a third round did so in 8 of 50 others, by 0.47 eV on average (23% of those formation energies) and up to 1.0. A state with fewer than two unpaired electrons had our DFT code's light search for lower electronic states, and its standard one lowered none of 180 such states. In 139 defects, VASP's r²SCAN levels on the same structures differed by 0.02 eV on average (0.8% of the first layer's HSE06 gap). In 73 cases drawn at random, a wider search from another seed found a passivated form over 0.1 eV lower in r²SCAN for 21, by up to 3.44 eV (74% of its binding energy). In 69 cases, VASP's r²SCAN binding energy on the same structures differed by 0.03 eV on average (0.5%).", "notes": ["The stack was built round an H atom at this site, so a larger passivant may have less room than one that was there as the insulator grew.", "In each charge the search preferred forms in which the passivant stays as a cap on that atom. One with other bonds can be lower.", "Bare: At a level outside the gap of Si₀.₅Ge₀.₅, one of the two charges would in time give its carrier to those bands. It stays at the defect here, since this thin cell's gap is wider or its own atoms hold it.", "With the passivant: No other charge was run, as no form had an orbital at the defect that could take one in that range. This cell can't show a shallow level.", "With the passivant: The defect may have further levels in its own layer's wider gap, since a charge whose orbital lies in the bands of Si₀.₅Ge₀.₅ can't be kept on it here."], "conventions": "Edges, levels and orbitals count from each functional's own valence edge of Si₀.₅Ge₀.₅, where that layer comes nearest to the bare defect. A built-in field makes that edge vary with depth, which moves any energy that changes the charge. A binding energy is what it takes to remove the passivant, and a reaction energy is negative where passivation gives energy off. An energy at an edge or at mid-gap has the Fermi level there in Si₀.₅Ge₀.₅, and each defect in its lowest held charge. Atoms keep their numbers in the clean stack, added ones follow those, and z runs across the layers. Each near atom is at its periodic image nearest the defect, so a bond may cross the cell's edge. An IAO charge is an atom's charge in our DFT code's intrinsic atomic orbitals.", "band_edges_eV": {"HSE06": {"Si₀.₅Ge₀.₅": {"valence": 0.0, "conduction": 0.74}, "amorphous SiO₂": {"valence": -4.68, "conduction": 2.8}}, "HISS": {"Si₀.₅Ge₀.₅": {"valence": 0.0, "conduction": 0.98}, "amorphous SiO₂": {"valence": -5.21, "conduction": 3.33}}, "TASK": {"Si₀.₅Ge₀.₅": {"valence": 0.0, "conduction": 0.72}, "amorphous SiO₂": {"valence": -4.43, "conduction": 4.07}}, "r²SCAN": {"Si₀.₅Ge₀.₅": {"valence": 0.0, "conduction": 0.42}, "amorphous SiO₂": {"valence": -4.05, "conduction": 2.32}}, "G₀W₀ from HSE06, in the bulk crystal, on HSE06's scale, with no like correction to the defect's levels": {"known_error": "G₀W₀'s edges aren't shown to be better than the hybrids'. It has no vertex terms or vibrations, its gap of Si is 1.41 eV, or 26% over the 1.12 measured at room temperature, and a start from r²SCAN made seven crystals' gaps 6 to 15% narrower.", "Si₀.₅Ge₀.₅": {"valence": -0.55, "conduction": 0.43}}}, "binding_energy_eV": {"against a free OH radical": {"with both in charge 0": {"HSE06": 4.37, "HISS": 4.44, "r²SCAN": 4.52}, "at the valence edge": {"HSE06": 4.26, "HISS": 4.23, "r²SCAN": 4.52}, "at mid-gap": {"HSE06": 4.37, "HISS": 4.44, "r²SCAN": 4.52}, "at the conduction edge": {"HSE06": 4.37, "HISS": 4.44, "r²SCAN": 4.52}}}, "reaction_energy_at_mid-gap_eV": {"exchanging atoms with O₂ molecules and H₂ molecules": {"HSE06": -3.98, "HISS": -4.21, "r²SCAN": -4.07}, "from H₂O, giving off 1/2 H₂": {"HSE06": -1.36, "HISS": -1.45, "r²SCAN": -1.59}}, "effect on the gap of Si₀.₅Ge₀.₅": {"bare, it has a deep level in the gap; with the passivant, it is neutral across the gap": ["HSE06", "HISS"], "bare, it is neutral across the gap; with the passivant, it is neutral across the gap": ["r²SCAN"]}, "lowest_held_charges_as_the_Fermi_level_rises_through_that_gap": {"bare": {"HSE06": ["+1", "0"], "HISS": ["+1", "0"], "TASK": ["0"], "r²SCAN": ["0"]}, "passivated": {"HSE06": ["0"], "HISS": ["0"], "r²SCAN": ["0"]}}, "charge_transition_levels_eV": {"bare": {"+1/0": {"HSE06": 0.11, "HISS": 0.21, "TASK": -0.09, "r²SCAN": -0.12}, "0/−1": {"HSE06": 0.86, "HISS": 1.21, "TASK": 0.89, "r²SCAN": 0.64}}, "passivated": "No deep level was found."}, "agreement_of_the_functionals": {"spread_of_the_binding_energy_at_mid-gap": "0.15 eV, or 3% of HSE06's binding energy", "all_give_the_reaction_with_the_elements_one_sign": true, "all_give_one_effect_on_the_gap": false}, "bare_at_mid-gap_in_HSE06": [{"charge": "0", "net_spin_moment_mu_B": 1, "atoms": [{"atom": "Si1", "bonds_angstrom": {"O154": 1.634, "Si10": 2.318, "Ge9": 2.366}, "bond_angles_degrees": [108.7, 110.7, 115.5], "iao_charge": 0.57, "iao_charge_in_the_clean_stack": 0.71}], "largest_move_of_a_host_atom_angstrom": {"within 5 Å": 0.4, "beyond": 0.08}, "hirshfeld_spins": {"Si1": 0.53}, "hyperfine_couplings_MHz": [{"atom": "Si1", "isotope": "Si-29", "isotropic": -521.4, "principal_values": [-650.7, -459.2, -454.2]}, {"atom": "O187", "isotope": "O-17", "isotropic": -45.3, "principal_values": [-54.1, -40.9, -40.8]}, {"atom": "O154", "isotope": "O-17", "isotropic": -23.2, "principal_values": [-43.7, -13.4, -12.5]}, {"atom": "Si10", "isotope": "Si-29", "isotropic": -32.4, "principal_values": [-43.0, -28.7, -25.5]}], "localised_orbitals": [{"eV": -0.3, "spin": "up", "filling": 1.0, "share_on_the_near_atoms": 0.79, "largest_shares": {"Si1": 0.39, "Ge9": 0.07, "Si10": 0.07, "O154": 0.06}}], "included_correction_for_periodic_images_eV": 0.0}], "passivated_in_HSE06": [{"charge": "0", "net_spin_moment_mu_B": 0, "atoms": [{"atom": "O209", "bonds_angstrom": {"H210": 0.969, "Si1": 1.617}, "bond_angles_degrees": [116.0], "iao_charge": -0.85}, {"atom": "H210", "bonds_angstrom": {"O209": 0.969}, "iao_charge": 0.38}, {"atom": "Si1", "bonds_angstrom": {"O209": 1.617, "O154": 1.629, "Si10": 2.355, "Ge9": 2.358}, "bond_angles_degrees": [99.7, 105.6, 106.7, 107.1, 115.7, 122.4], "iao_charge": 1.1, "iao_charge_in_the_clean_stack": 0.71}], "new_bonds_angstrom": {"Si1–O209": 1.62, "O209–H210": 0.97}, "largest_move_of_a_host_atom_angstrom": {"within 5 Å": 0.36, "beyond": 0.19}, "included_correction_for_periodic_images_eV": 0.0, "near_atoms_angstrom": {"O209": [-0.13, 0.11, -0.46], "H210": [0.65, 0.68, -0.36], "Si1": [-0.53, -0.78, 0.83], "O154": [-1.47, -1.9, 0.11], "O187": [2.18, 1.14, -0.43], "Ge9": [-1.63, 0.69, 2.3], "Si10": [1.07, -1.96, 2.09], "O178": [1.13, 0.59, -2.82], "Si133": [2.5, 0.77, -2.0], "O156": [-2.3, 2.48, -0.25], "O207": [-0.51, 2.55, -2.18], "Si129": [-2.16, -2.3, -1.31], "O189": [-2.79, -0.98, -2.04], "Si142": [-0.15, 1.45, -3.29], "Si2": [2.74, 2.24, 0.69], "O202": [3.26, -0.64, -2.14], "O162": [-1.41, 0.53, -3.68], "Si139": [-1.59, 3.41, -1.34], "Si12": [1.13, 3.45, 1.97], "O181": [3.33, 2.05, -2.51], "Si19": [-0.23, -3.29, 3.53]}}], "hydrogen's_vibrations_in_r²SCAN": {"charge": "0", "stretches_with_only_that_bond's_atoms_moving_per_cm": [{"bond": "O209–H210", "length_angstrom": 0.97, "with_H": {"harmonic": 3537, "anharmonic_fundamental": 3270}, "with_D": {"harmonic": 2575, "anharmonic_fundamental": 2434}}]}, "higher_forms_with_the_passivant": {"charge 0": {"r²SCAN": [{"eV_higher": 0.09, "net_spin_moment_mu_B": 0, "new_bonds_angstrom": {"Si1–O209": 1.63, "O209–H210": 0.96}}]}}, "run_times": ["r²SCAN relaxation in our DFT code, 12 runs (207 to 208 atoms): 57 to 422 s each on 16 vCPUs (AMD EPYC, Intel Xeon).", "search of the defect's forms with the learned potential PET-MAD, 3 runs (207 to 209 atoms): 189 to 292 s each on 16 vCPUs (AMD EPYC, Intel Xeon).", "r²SCAN single point with a search for lower states in our DFT code, 4 runs (207 to 208 atoms): 113 to 187 s each on 16 vCPUs (AMD EPYC, Intel Xeon).", "r²SCAN rough single points on the proposed forms in our DFT code, 6 runs (207 to 209 atoms): 30 to 120 s each on 16 vCPUs (AMD EPYC, AMD EPYC 9755, Intel Xeon, Intel Xeon 6975P-C).", "HSE06 relaxation in our DFT code (208 atoms): 292 s on 16 vCPUs (AMD EPYC).", "HSE06 single point with a search for lower states in our DFT code, 4 runs (207 to 208 atoms): 31 to 36 s each on one H200.", "HSE06 relaxation in our DFT code, 3 runs (207 atoms): 15 to 24 s each on one H200.", "HISS single point with a search for lower states in our DFT code, 3 runs (207 atoms): 49 to 57 s each on one H200.", "HISS single point with a search for lower states in our DFT code, 2 runs (208 to 209 atoms): 48 to 64 s each on one H100.", "TASK single point with a search for lower states in our DFT code, 4 runs (207 to 208 atoms): 99 to 264 s each on 16 vCPUs (AMD EPYC, Intel Xeon).", "r²SCAN relaxation in our DFT code, 5 runs (209 atoms): 11 to 22 s each on one H100.", "relaxations with a learned potential, and not DFT, 2 runs (209 atoms): 5 to 9 s each on one shared H100.", "r²SCAN single point with a search for lower states in our DFT code (209 atoms): 15 s on one H100.", "HSE06 relaxation in our DFT code (209 atoms): 23 s on one H100.", "HSE06 single point with a search for lower states in our DFT code (209 atoms): 41 s on one H100.", "r²SCAN displacements of hydrogen in our DFT code (209 atoms): 408 s on 16 vCPUs (Intel Xeon 6975P-C)."]}